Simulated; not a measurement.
{"formula": "ScRuPdIn", "space_group": "F-43m", "property": "relaxed structure and formation energy", "method": {"name": "r²SCAN", "program": "dft", "known_error": "On alloys and other crystals with few anions or none in our tests, it missed measured formation enthalpies by 0.05 eV per atom and volumes by 1.5% on average. Its competing phases and elements may have used any of our builds. Put on one zero, their energies agreed within 0.13 meV per atom in nine of ten, but about one magnetic run in fifty ended in another state."}, "notes": ["A learned potential took the relaxation's first steps, and DFT finished it. No distortion of lower symmetry was looked for, except any that an order of spins or orbitals brings, so the crystal may be unstable against one.", "The hull is built from a list of measured and predicted phases of these elements, in the same method. Most of those were relaxed by a learned potential and then loosely by DFT, which in a few left the potential's cell as it was.", "In our tests the cohesive energies of 22 transition metals missed by 0.4 eV per atom on average, and a compound carries its elements' errors in proportion.", "The states at the Fermi level are averaged over about 0.1 eV.", "Our list of phases has no other structure of this formula, so none was compared."], "values": {"formation_energy_eV_per_atom": -0.645, "energy_above_hull_meV_per_atom": 0, "cohesive_energy_eV_per_atom": 4.85, "band_gap_eV": 0.0, "states_at_fermi_level_per_eV_per_atom": 0.28, "unenhanced_sommerfeld_coefficient_mJ_per_K2_per_mol_of_atoms": 0.66, "density_g_per_cm3": 9.12, "volume_Å3_per_atom": 16.71, "magnetic_order": "none", "dimensions_of_bonding": 3, "is_polar": false, "nearest_neighbours_Å": {"Ru–In": 2.79, "Sc–Pd": 2.79, "Sc–Ru": 2.79}, "neighbours": {"Sc": "4 Ru at 2.79 Å, 4 Pd at 2.79 Å and 6 In at 3.22 Å", "Ru": "4 Sc at 2.79 Å, 4 In at 2.79 Å and 6 Pd at 3.22 Å", "Pd": "4 Sc at 2.79 Å, 4 In at 2.79 Å and 6 Ru at 3.22 Å", "In": "4 Ru at 2.79 Å, 4 Pd at 2.79 Å and 6 Sc at 3.22 Å"}, "lowest_mixture_of_other_formulas": [{"formula": "ScPd2In", "space_group": "Fm-3m", "share_of_atoms": 0.471, "formation_energy_eV_per_atom": -0.882, "structure_is_from": "the Materials Project"}, {"formula": "ScRu2", "space_group": "P6_3/mmc", "share_of_atoms": 0.265, "formation_energy_eV_per_atom": -0.404, "structure_is_from": "the Materials Project"}, {"formula": "RuIn3", "space_group": "P4_2/mnm", "share_of_atoms": 0.176, "formation_energy_eV_per_atom": -0.243, "structure_is_from": "the Materials Project"}, {"formula": "Sc3Ru2Pd", "space_group": "P4/mmm", "share_of_atoms": 0.088, "formation_energy_eV_per_atom": -0.766, "structure_is_from": "OQMD"}], "energy_above_that_mixture_meV_per_atom": -12}, "structure": {"cell": {"a": 6.443}, "sites": [["Sc", "4a", 0, 0, 0], ["Ru", "4c", 0.25, 0.25, 0.25], ["Pd", "4d", 0.75, 0.75, 0.75], ["In", "4b", 0.5, 0.5, 0.5]], "relaxed_in": "r²SCAN", "before_relaxation": {"source": "a calculated one from the Alexandria database", "space_group": "F-43m", "cell": {"a": 6.49}, "sites": [["Sc", "4a", 0, 0, 0], ["Ru", "4c", 0.25, 0.25, 0.25], ["Pd", "4d", 0.75, 0.75, 0.75], ["In", "4b", 0.5, 0.5, 0.5]]}}, "notes_on_the_results": {"notes": ["The formation energy is relative to hcp Sc (ferromagnetic in r²SCAN, unlike the real metal; the moments lower that metal by about 40 meV per Sc atom), hcp Ru, fcc Pd (ferromagnetic in r²SCAN, unlike the real metal; the moments lower that metal by about 10 meV per Pd atom) and tetragonal In.", "The relaxed crystal is itself among the listed phases, one from Alexandria.", "No lower state came from starting with parallel or opposed spins.", "Its electrons could fill whole bands, but these overlap the next by at least 1.24 eV."]}, "run_times": {"relaxation_and_ground_state": ["The learned potential PET-MAD, first guess at the structure, which DFT may not use (4 atoms): 10 s on 4 vCPUs (AMD EPYC).", "r²SCAN single point, 7 runs: from 5 s (4 atoms, 8×8×8 k-mesh, spin-polarised, light settings) to 20 s (8 atoms, 256 k-points, spin-polarised, light settings) on 4 vCPUs (AMD EPYC), summing to 64 s.", "r²SCAN relaxation, 2 runs (4 atoms, 4 steps): 9 s (8×8×8 k-mesh) and 18 s (15×15×15 k-mesh) on 4 vCPUs (AMD EPYC).", "r²SCAN single point with band energies (4 atoms, 9×9×9 k-mesh, bands at 132 k-points): 10 s on 4 vCPUs (AMD EPYC).", "Together these used 7.4 vCPU-minutes."]}}